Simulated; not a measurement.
{"formula": "CsAg2P2Se6", "space_group": "P-1", "property": "Bader charges", "method": {"name": "r²SCAN+rVV10, with Bader's analysis of the density", "program": "our DFT code", "known_error": "In our tests on over 100 crystals, our DFT code's and VASP's mean charges of an element differed by 0.01 e in the median, and by about 0.3 e at most, in perchlorates, where our DFT code's match a calculation with all the electrons."}, "notes": ["A Bader charge is not an oxidation state: in a salt it's usually smaller, and in an alloy it also counts how the atoms share the space.", "Our own script averages the atoms' charges, and gives any maximum of the density on a bond between two like atoms of a non-metal or metalloid to those atoms.", "Electrons between the atoms, as in an electride, count as an atom's unless the density has a maximum there."], "caution": "The crystal's structure or ground state is in some doubt; see the notes after the results.", "structure": {"cell": {"a": 6.468, "b": 6.851, "c": 8.823, "alpha": 75.34, "beta": 55.14, "gamma": 74.75}, "sites": [["Cs", "1a", 0, 0, 0], ["Ag", "2i", 0.4673, 0.7205, 0.4412], ["P", "2i", 0.1483, 0.4602, 0.3525], ["Se", "2i", 0.067, 0.5595, 0.7617], ["Se", "2i", 0.3671, 0.1658, 0.3911], ["Se", "2i", 0.3714, 0.7091, 0.1959]], "relaxed_in": "r²SCAN+rVV10", "starting_structure": "a calculated one from the Alexandria database"}, "values": {"mean_charges_e": {"Cs": 0.82, "Ag": 0.35, "P": 0.45, "Se": -0.4}, "mean_basin_volumes_Å3": {"Cs": 38.1, "Ag": 20.0, "P": 14.8, "Se": 33.2}}, "ground_state": {"method": "r²SCAN+rVV10", "program": "our DFT code", "energy_above_hull_meV_per_atom": 32, "magnetic_order": "none"}, "notes_on_the_results": {"notes": ["The remaining notes are on the crystal's structure and ground state.", "The crystal's relaxation moved far from the starting structure.", "The ground state's Fermi level lies about 0.2 eV below a gap of about 1.5 eV, with 1 hole between them for every 11 atoms."]}, "run_times": {"this_property": ["Our DFT code, r²SCAN+rVV10 single point with Bader charges (11 atoms, 320 k-points): 60 s on 16 vCPUs (Intel Xeon)."]}}